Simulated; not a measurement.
{"formula": "Na2CdGe2Se6", "space_group": "Cc", "property": "relaxed structure and ground state", "method": {"name": "B3LYP", "program": "dft", "in_general": "The crystal is relaxed with density functional theory in a plane-wave PAW code, using B3LYP, a hybrid functional that was fitted to molecules, with a fifth of exact exchange, with spin. DFT starts from a learned potential's guess (PET-MAD or PET-OMat) where that lies near the starting structure, and from the starting structure too where the guess goes far. A few collinear magnetic orders are tried wherever a moment survives, and the relaxation keeps the starting symmetry unless such an order lowers it. All this is at 0 K, for perfectly ordered crystals, without zero-point energy, spin–orbit coupling, a Hubbard U or long-range dispersion forces. Here r²SCAN relaxes each crystal first and searches its magnetic orders. B3LYP then relaxes it again on a coarser k-mesh, and its energy is corrected to the usual mesh by the change that r²SCAN shows between the two. In HSE06, where we tested it, that leaves an error of about 2 meV per atom in an insulator, and up to 20 in a metal. Where both functionals give a crystal no moments and a gap of over 0.15 eV, and r²SCAN shows that the coarser mesh displaces its structure, that is corrected in the same way."}, "structure": {"cell": {"a": 8.011, "b": 13.614, "c": 12.702, "beta": 101.06}, "sites": [["Na", "4a", 0, 0.0522, 0], ["Na", "4a", 0.0561, 0.2895, 0.6747], ["Cd", "4a", 0.1034, 0.2438, 0.328], ["Ge", "4a", -0.0135, 0.3638, 0.0548], ["Ge", "4a", 0.3101, 0.0187, 0.7981], ["Se", "4a", 0.043, 0.0513, 0.3007], ["Se", "4a", 0.0598, 0.4282, 0.8916], ["Se", "4a", 0.2403, 0.3336, 0.1766], ["Se", "4a", 0.2983, 0.1829, 0.8506], ["Se", "4a", 0.3001, 0.273, 0.5241], ["Se", "4a", 0.3538, 0.0096, 0.1159]], "relaxed_in": "B3LYP", "starting_structure": "a measured one from the Crystallography Open Database", "before_relaxation": {"space_group": "Cc", "cell": {"a": 7.589, "b": 13.182, "c": 12.069, "beta": 98.83}, "sites": [["Na", "4a", 0, 0.0066, 0], ["Na", "4a", 0.1046, 0.2986, 0.6273], ["Cd", "4a", 0.1699, 0.2499, 0.2908], ["Ge", "4a", 0.0473, 0.3611, 0.0121], ["Ge", "4a", 0.3636, 0.0231, 0.764], ["Se", "4a", 0.0953, 0.0565, 0.2735], ["Se", "4a", 0.1267, 0.4323, 0.845], ["Se", "4a", 0.3107, 0.345, 0.1345], ["Se", "4a", 0.35, 0.1882, 0.82], ["Se", "4a", 0.3757, 0.2842, 0.4832], ["Se", "4a", 0.3901, 0.0022, 0.0713]]}}, "values": {"volume_Å3_per_atom": 30.9, "density_g_per_cm3": 3.8, "formation_energy_eV_per_atom": -0.729, "band_gap_eV": 2.57, "least_direct_gap_eV": 2.57, "magnetic_order": "none"}, "measured": ["Measured at an unlisted temperature: a = 7.589 Å, b = 13.182 Å, c = 12.069 Å and β = 98.83° (Li et al., Dalton Transactions, 2017; COD 7041836). The relaxed volume is 14.0% larger. In the measured cell, the relaxed fractional coordinates put the farthest atom 0.87 Å from its measured place. One Na atom's 6 nearest Se in the measured crystal lie at a mean of 3.12 Å, and in the relaxed one the same atoms lie at a mean of 3.51 Å. Either the calculation or the measurement may be at fault, since published coordinates are often much less sure than the cell."], "notes_on_the_results": {"notes": ["Relaxed Na₂CdGe₂Se₆: space group Cc, 22 atoms in the primitive cell, 30.90 Å³ per atom, 3.80 g/cm³", "Neighbours: Na1 has 3 Se (1 at 2.92, 1 at 2.97 and 1 at 2.99 Å) [NaSe₃, with angles of 94, 126 and 129°]. Na2 has 5 Se at 2.99 to 3.34 Å. Cd has 4 Se (2 at 2.68 and 2 at 2.71 Å) [CdSe₄ tetrahedron, angles 103 to 116°]. Ge1 and Ge2 have 4 Se at 2.34 to 2.45 Å [GeSe₄ tetrahedron, angles 97 to 117°]. Se1, Se3 and Se4 have 1 Ge at 2.34 to 2.35 Å, 1 Cd at 2.68 to 2.71 Å and 1 Na at 2.97 to 3.04 Å. Se2 has 2 Ge at 2.42 and 2.45 Å (107° apart) and 1 Na at 3.34 Å. Se5 has 1 Ge at 2.37 Å, 1 Cd at 2.71 Å and 2 Na at 2.92 and 2.99 Å. Se6 has 2 Ge at 2.44 and 2.45 Å (109° apart) and 2 Na at 2.99 and 3.19 Å. The shortest Cd–Ge distance is 3.79 Å, Ge–Ge 3.91 Å and Na–Ge 3.92 Å.", "Formation energy: −0.729 eV per atom, from bcc Na (space group Im-3m), hcp Cd (space group P6_3/mmc), Ge (space group Fd-3m) and trigonal Se (space group P3_121).", "Magnetism: no moments.", "r²SCAN had relaxed the crystal to 27.97 Å³ per atom.", "Band gap (B3LYP): 2.57 eV, direct, at Γ. On this structure r²SCAN's gap is 1.80 eV, and direct."]}, "run_times": {"this_calculation": ["The learned potential PET-MAD, first guess at the structure, which DFT may not use (22 atoms): 14 s on 4 vCPUs (AMD EPYC).", "r²SCAN single point, 3 runs (22 atoms): from 32 s (75 k-points) to 51 s (18 k-points, spin-polarised) on 16 vCPUs, summing to 2.1 min.", "r²SCAN single point (22 atoms, 12 k-points): 15 s on 4 vCPUs (AMD EPYC).", "r²SCAN relaxation (22 atoms, 18 k-points, 6 steps): 18 s on 16 vCPUs (AMD EPYC).", "B3LYP relaxation (22 atoms, 12 k-points, 13 steps): 5.2 min on 16 vCPUs (AMD EPYC).", "B3LYP relaxation (22 atoms, 12 k-points, 2 steps): 46 s on 32 vCPUs (AMD EPYC).", "r²SCAN single point with band energies (22 atoms, 18 k-points, bands at 62 k-points): 50 s on 16 vCPUs (AMD EPYC).", "r²SCAN single point with band energies (22 atoms, 18 k-points, bands at 5 k-points): 25 s on 4 vCPUs (AMD EPYC).", "B3LYP single point (22 atoms, 18 k-points): 30 s on 32 vCPUs (AMD EPYC).", "Together these used 3.0 vCPU-hours."]}}